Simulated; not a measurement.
{"formula": "Sr4Ti3Nb2O15", "space_group": "R-3m", "property": "elastic stiffness", "method": {"name": "r²SCAN, from the stresses under strains of about 1% with the atoms relaxed, at 0 K", "program": "dft", "known_error": "In our tests of r²SCAN on semiconductors and insulators without moments, the bulk modulus was typically 6% from the measured one (167 crystals), and the shear modulus 4%, mostly too high (57)."}, "notes": ["The constants are the independent ones, in Voigt's notation, with x along a and y in the plane of a and b.", "The first three moduli are a polycrystal's, as Hill's means of Reuss's and Voigt's bounds, and they give the sound speeds and the Debye temperature. The hydrostatic bulk modulus is a single crystal's, in the limit of zero pressure. The minimum conductivity is Cahill's estimate of what vibrations alone would carry in the same solid fully disordered, at high temperature, and isn't the crystal's.", "An elastically stable crystal can still have unstable vibrations.", "The remaining notes are on the crystal's structure and ground state.", "The gap in r²SCAN is typically 20 to 30% too narrow, by our tests."], "structure": {"cell": {"a": 5.551, "c": 34.091}, "sites": [["Sr", "6c", 0, 0, 0.0988], ["Sr", "6c", 0, 0, 0.3013], ["Ti", "3a", 0, 0, 0], ["Ti", "6c", 0, 0, 0.4], ["Nb", "6c", 0, 0, 0.2001], ["O", "9d", 0.5, 0, 0.5], ["O", "18h", 0.1634, 0.8366, 0.2357], ["O", "18h", 0.1666, 0.8334, 0.0331]], "relaxed_in": "r²SCAN", "starting_structure": "a calculated one from the Materials Project"}, "values": {"bulk_modulus_GPa": 194, "shear_modulus_GPa": 116, "young_modulus_GPa": 291, "poisson_ratio": 0.25, "elastically_stable": true, "elastic_constants_GPa": {"C11": 336, "C12": 116, "C13": 124, "C33": 344, "C44": 129, "C14": -12.7}, "density_g_per_cm3": 5.04, "hydrostatic_bulk_modulus_GPa": 194, "bulk_modulus_bounds_GPa": [194, 194], "shear_modulus_bounds_GPa": [115, 117], "universal_anisotropy_index": 0.08, "bulk_over_shear_modulus": 1.67, "young_moduli_along_x_y_z_GPa": [272, 272, 276], "linear_compressibilities_along_x_y_z_per_TPa": [1.76, 1.76, 1.63], "longitudinal_sound_speed_km_per_s": 8.32, "transverse_sound_speed_km_per_s": 4.8, "mean_sound_speed_km_per_s": 5.33, "debye_temperature_K": 682, "minimum_lattice_thermal_conductivity_W_per_m_K": 1.8}, "ground_state": {"method": "r²SCAN", "program": "dft", "energy_above_hull_meV_per_atom": 31, "magnetic_order": "none"}, "run_times": {"this_property": ["r²SCAN relaxation in a fixed cell for the elastic constants, 4 runs (24 atoms, 64 k-points, 7 steps): 13 to 28 s each on 16 vCPUs (AMD EPYC), summing to 69 s."]}}